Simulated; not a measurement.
{"formula": "SrInGe", "space_group": "Pnma", "property": "optical response and colour of a metal", "method": {"name": "r²SCAN", "program": "dft", "known_error": "In our tests on 21 metals, its reflectance near 633 nm missed the measured one by 4 percentage points in the median, but by 19 to 28 in copper, TiN and AuAl₂, and in an earlier test by 38 in VN."}, "notes": ["The spectrum is that of independent particles, without local fields or spin–orbit coupling. The free electrons' damping isn't calculated, but taken as 0.1 eV. The transitions between bands are smeared by 0.1 eV, and their lifetimes, which would smooth peaks and dips, are left out.", "A reflectance is a flat surface's at normal incidence, and the colour is that of its mirror reflection in daylight. They and ε are means over polarisations. The film is free-standing and has that mean ε, and the sunlight is AM1.5G. The sphere is far smaller than the wavelength, and a value for a range is a mean over photon energy.", "The lowest plasmon is taken as the first energy at which ε₁ rises through zero with an ε₂ under 2, or under 5 if that zero is sharp. The strongest peak of energy loss can lie far higher. Over 8 eV ε₁ often grazes zero, so the plasmon can be many eV wide, and another zero could have counted. Its energy hasn't been tested against measurement."], "caution": "The crystal's structure or ground state is in some doubt; see the notes after the results.", "values": {"unscreened_plasma_energy_of_free_electrons_eV": 3.11, "least_unscreened_plasma_energy_over_polarisations_eV": 1.91, "polarisation_of_plasmon_and_onset": "along c", "lowest_plasmon_eV": 12.02, "interband_onset_eV": null, "reflectance_percent": {"450 nm": 53, "550 nm": 52, "633 nm": 51, "650 nm": 51}, "permittivity_at_633_nm": {"ε1": 7.2, "ε2": 21}, "interband_ε2": {"0.5 eV": 21, "0.75 eV": 25, "1 eV": 17, "1.25 eV": 21, "1.5 eV": 20, "2 eV": 21, "3 eV": 19, "5 eV": 5.0}, "colour_CIELAB": {"L*": 77, "a*": 0, "b*": -2, "C*": 2}, "sunlight_absorbed_by_an_opaque_piece_percent": 48, "daylight_through_a_10_nm_film_percent": 21, "width_of_hyperbolic_range_eV": 0.0, "absorption_of_a_small_sphere_in_water_um2_per_um3": {"400 to 700 nm": 12, "700 to 1350 nm": 4.8}, "mean_interband_ε2_from_800_to_2500_nm": 21}, "structure": {"cell": {"a": 7.613, "b": 4.431, "c": 9.691}, "sites": [["Sr", "4c", 0.0172, 0.25, 0.1846], ["In", "4c", 0.1492, 0.25, 0.5694], ["Ge", "4c", 0.2738, 0.25, 0.9029]], "relaxed_in": "r²SCAN", "starting_structure": "a calculated one from the Alexandria database"}, "ground_state": {"method": "r²SCAN", "program": "dft", "energy_above_hull_meV_per_atom": 40, "magnetic_order": "none"}, "notes_on_the_results": {"notes": ["The free electrons' plasma energy is 3.11 eV (1.9 along a, 3.0 along b and 4.1 along c). The plasmon is given for light polarised along c, where the crystal conducts best. That polarisation's ε₁ first rises through zero at 1.07 eV, but with an ε₂ of 21 that is too damped to count as a plasmon. The lowest zero that is sharp, or has little loss, is the plasmon at 12.02 eV.", "Up to 8 eV, the mean ε₂ of the transitions between bands has local peaks of 24 at 0.7 eV and 22 at 1.4 eV. For light polarised along c, the ε₂ of the transitions between bands is already over 1 at 0.3 eV, the lowest energy that is looked at, so no onset is given. A clear window, in which it stays under 1 just above the plasmon, is looked for only where the plasmon lies under 5 eV.", "At 633 nm, depending on the polarisation, it reflects 48% along a, 50% along b and 55% along c, a contrast of 7 points.", "The absorption of a small sphere of it in water has no strong, clear peak between 0.5 and 5 eV, but rises to 103 μm² per μm³ by 5 eV. The sphere's plasmon needs ε₁ near −3.5 and a small ε₂.", "From 2.22 eV to 3.10 eV, ε₁ is negative for one polarisation and positive for another, and that is the widest of several such stretches. But to count as hyperbolic it has to be larger in size than ε₂ in both, and no such range is 0.05 eV wide. Within that stretch it comes nearest at 2.52 eV, where ε is 5.4 + 18i along a, 7.5 + 20i along b and −7.5 + 20i along c.", "The remaining notes are on the crystal's structure and ground state.", "Another structure of this formula, one built by analogy with a form of SrGaGe, in space group P6_3/mmc, lies 24 meV per atom below the crystal."]}, "run_times": {"this_property": ["r²SCAN single point with independent-particle optics (12 atoms, 168 k-points, 84-point k-mesh for the optics, 186 bands, k·p interpolation between the k-points): 4.1 min on 4 vCPUs (Intel Xeon)."]}}